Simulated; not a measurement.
{"formula": "Na3TcO5", "space_group": "P3_121", "property": "spin–orbit splittings at the band edges", "method": {"name": "r²SCAN with spin–orbit coupling", "program": "dft", "known_error": "In our tests on 11 semiconductors with no atom heavier than tellurium, r²SCAN's split-off energies were typically 5% under the measured ones (in Carrier and Wei, arXiv:cond-mat/0403409), while its gaps are usually too narrow, and its spin splittings have had only one test against measurement (Sakano et al., arXiv:1205.3005)."}, "notes": ["The bands, and so the gap, were made self-consistent with spin–orbit coupling, with no atom moved.", "Coordinates of k are in the reciprocal axes of the conventional cell.", "The remaining notes are on the crystal's structure and ground state.", "The gap in r²SCAN is typically 20 to 30% too narrow, by our tests."], "values": {"r²SCAN_gap_without_the_coupling_eV": 1.98, "r²SCAN_gap_with_the_coupling_eV": 1.97, "valence_top_at": "near k = (0.25, 0, 0.5)", "conduction_bottom_at": "M", "valence_spin_splitting_meV": 2, "conduction_spin_splitting_meV": 0, "conduction_spin_splitting_coefficient_α_eV_Å": "under 0.05"}, "structure": {"cell": {"a": 5.473, "c": 13.531}, "sites": [["Na", "3a", 0.2753, 0, "1/3"], ["Na", "6c", 0.0779, 0.3781, 0.9176], ["Tc", "3b", 0.3791, 0, "5/6"], ["O", "3b", 0.7012, 0, "5/6"], ["O", "6c", 0.1649, 0.6625, 0.7705], ["O", "6c", 0.1639, 0.8361, 0.9407]], "relaxed_in": "r²SCAN", "starting_structure": "a guess, made by putting other elements into another crystal's structure, and relaxing or resizing it with learned potentials"}, "ground_state": {"method": "r²SCAN", "program": "dft", "energy_above_hull_meV_per_atom": 0, "magnetic_order": "none"}, "notes_on_the_results": {"notes": ["Without the coupling, the conduction edge at M has three levels within 243 meV. With it, the second pair of levels there lies 189 meV higher than the first, and the third 242 meV higher. The closest fit to one threefold level has a split-off energy of under 1 meV. That doesn't count as a value, since unrelated levels can fit so small an energy by chance.", "Without the coupling, the valence edge isn't a threefold level that lies clear of the other bands, so it gets no split-off energy.", "Spins at the valence edge: the band's two branches lie 2.0 meV apart. The edge is a valley away from the k-points at which time reversal makes them meet, so it has no linear coefficient.", "Spins at the conduction edge: the band's two branches lie within 1 meV of each other. Near M they have no splitting that is linear in k, or one with a coefficient under 0.05 eV Å. The fit gives about 0.038, which is too small to be resolved here."]}, "run_times": {"this_property": ["r²SCAN+SOC single point with band energies (27 atoms, 36 k-points, with a search for the band edges over many further k-points): 1.9 min on 16 vCPUs (Intel Xeon)."]}}